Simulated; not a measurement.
{"formula": "U(PO4)F", "space_group": "Pnma", "property": "Bader charges", "method": {"name": "r²SCAN+U (U = 1 eV on uranium), with Bader's analysis of the density", "program": "our DFT code", "known_error": "In our tests on over 100 crystals, our DFT code's and VASP's mean charges of an element differed by 0.01 e in the median, and by about 0.3 e at most, in perchlorates, where our DFT code's match a calculation with all the electrons."}, "notes": ["A Bader charge is not an oxidation state: in a salt it's usually smaller, and in an alloy it also counts how the atoms share the space.", "Our own script averages the atoms' charges, and gives any maximum of the density on a bond between two like atoms of a non-metal or metalloid to those atoms.", "The values leave out spin–orbit coupling.", "The remaining notes are on the crystal's structure and ground state.", "The ground state's moments on uranium are the spins alone, without the orbital moments that spin–orbit coupling brings. The real moments on uranium, and their order, may be quite different, or they may vanish.", "In our tests on UO₂, CeO₂ and CeF₃, the gap in r²SCAN+U was about 1 to 3 eV too narrow (against the measured gaps in Chen and Kaltsoyannis, J. Phys. Chem. C 126, 11426, 2022; Lukens et al., Chemical Science, 2023; and Itoh et al., Journal of Luminescence, 2009).", "With spin–orbit coupling a gap in r²SCAN+U is usually too narrow, so it needn't be nearer the real one than the gap without.", "r²SCAN+U can choose the wrong magnetic order, or give one to a crystal that really has none."], "caution": "The crystal's structure or ground state is in some doubt; see the notes after the results.", "structure": {"cell": {"a": 8.675, "b": 6.993, "c": 6.399}, "sites": [["U", "4c", 0.0542, 0.25, 0.1454], ["P", "4c", 0.4023, 0.25, 0.8216], ["O", "4c", 0.0133, 0.25, 0.4954], ["O", "4c", 0.2353, 0.25, 0.893], ["O", "8d", 0.0655, 0.5773, 0.174], ["F", "4c", 0.2952, 0.25, 0.307]], "relaxed_in": "r²SCAN+U (U = 1 eV on uranium)", "starting_structure": "a calculated one from the Open Quantum Materials Database"}, "values": {"mean_charges_e": {"U": 2.85, "P": 3.89, "O": -1.5, "F": -0.76}, "mean_basin_volumes_Å3": {"U": 16.1, "P": 2.8, "O": 15.7, "F": 15.0}}, "ground_state": {"method": "r²SCAN+U", "program": "our DFT code", "energy_above_hull_meV_per_atom": 0, "magnetic_order": "antiferromagnetic"}, "notes_on_the_results": {"notes": ["The remaining notes are on the crystal's structure and ground state.", "An order of the f orbitals shifts atoms by up to 0.05 Å, which is averaged out in the structure that is given."]}, "run_times": {"this_property": ["Our DFT code, r²SCAN+U single point with Bader charges (28 atoms, 96 k-points, spin-polarised): 3.2 min on 16 vCPUs (Intel Xeon)."]}}